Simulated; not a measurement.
{"formula": "In2O3", "space_group": "Ia-3", "property": "point defect", "of": {"defect": "Si on In's site", "site": ["In", "8a", 0, 0, 0]}, "method": {"name": "HSE06 supercell at one k-point, with the atoms relaxed from where r²SCAN left them after a search in PBEsol, and corrected for its size, with r²SCAN's changes of energy in a larger supercell of 160 atoms", "program": "VASP 6.6.1, with our DFT code for the band gap and the permittivities, and pydefect 0.10.1 for the correction", "known_error": "Twenty donors' levels were 0.13 eV from measured ones on average, but the eight deeper than 0.1 eV were 0.3 off and the worst 1.2; those tests had no larger supercell and no relaxation in the hybrid. This method failed a later check on impurities of many sorts, though it would have passed without the cases in Ge. It missed 11 of 52 measured levels, and we allowed at most a fifth. With each missed one put at a band edge, it was off by 17% of the gap on average, and a guess of mid-gap by 24%. That leaves out 54 more, which it hadn't settled or hadn't been run for. Of the 33 in hosts other than Ge it missed 2, and was off by 9%, against that guess's 24%."}, "notes": ["Only the nearest neighbours are listed, so longer bonds may be left out. An element's sites are numbered in the order in which the structure lists them.", "The remaining notes are on the crystal's structure and ground state.", "The gap of an oxide of Zn, Cd, In or tetravalent Sn in r²SCAN is often half the real one."], "caution": "Some of these results are doubtful; see the notes after them.", "values": {"host_band_gap_eV": 2.6, "stable_charges": [1, 0], "further_charges_may_be_stable": true, "transition_levels": [{"charges": "+1/0", "above_valence_band_eV": 2.57, "below_conduction_band_eV": 0.03, "kind": "shallow donor"}]}, "structure": {"cell": {"a": 10.158}, "sites": [["In", "8a", 0, 0, 0], ["In", "24d", 0.2839, 0, 0.25], ["O", "48e", 0.0954, 0.1402, 0.6321]], "relaxed_in": "r²SCAN", "starting_structure": "a measured one from the Crystallography Open Database"}, "ground_state": {"method": "r²SCAN", "program": "our DFT code", "energy_above_hull_meV_per_atom": 0, "magnetic_order": "none"}, "notes_on_the_results": {"notes": ["Charges from +1 to −1 were calculated, in a supercell of 80 atoms whose images lie 10.2 Å apart. There, at one mean-value k-point, away from Γ, VASP relaxed 22 defect structures with PBEsol, and then, with r²SCAN, the best at each charge that the defect held. A relaxation stops, often at its first step in the second functional, once it is predicted to gain under 4 meV more in the first or 8 meV in the second, and that gain is counted. One that runs out of steps may have up to 50 meV left. The size correction (after Kumagai and Oba) uses a static permittivity of 10.5. Each of two sites of In had its own search through the charges. The numbers here are for the site In1, on which the defect costs least in r²SCAN, to within 0.05 eV, at a charge of +1.", "VASP then relaxed the perfect cell and two of the defect's structures in HSE06, on the same lattice. The perfect cell's atoms hardly moved. The valence-band top is the perfect cell's highest level, moved by r²SCAN's step from its k-point to the true top, and the gap of 2.6 eV is HSE06's by our DFT code.", "With r²SCAN, VASP also relaxed the states that are stable or nearly so in a larger supercell, of 160 atoms whose images lie 14.4 Å apart, and corrected them likewise. That changed their energies by −0.06 eV at +1. HSE06 wasn't run in that cell, and its energies at those charges are given the same changes.", "As the Fermi level rises through the gap, the defect's charge goes from +1 to 0. (+1/0) is shallow: no deeper state of its electron was found, and a hydrogen-like model with a calculated band mass of 0.21 free-electron masses binds it by roughly 0.026 eV. No negative state was found to be stable in the gap.", "Counting from the valence-band top, the study from r²SCAN's energies, in the same gap, has (+1/0) shallow, about 0.026 eV from the conduction-band bottom by a hydrogen-like model.", "At a charge of +1, it has 6 O at 1.86 Å, where In had 6 O at 2.18 Å.", "In HSE06 some of the charge is in a band at a charge of 0, so that state is left out.", "The defect's own relaxation in HSE06 gained 0.01 eV at +1.", "At a charge of −1 the extra electrons spread widely from each of the search's usual starting structures that settled in PBEsol, whose conduction band lies too low. So three distorted starting structures were relaxed again at a k-point where that band lies 1.64 eV higher. None gave a settled structure with those electrons localised in the gap. A DX centre isn't ruled out.", "The levels on the other site are only for information, and are from r²SCAN's energies in the first supercell, counted from HSE06's valence-band top. On In2 it costs 0.38 eV more in mid-gap, and has (+1/0) shallow, about 0.026 eV from the conduction-band bottom by a hydrogen-like model.", "These further numbers aren't settled. A state at a charge of 0 isn't counted, since some of the charge is in a band. If it is counted, then by HSE06's own states, at +1 and 0, (+1/0) lies 0.59 eV inside the conduction band. The energy of so spread an electron depends on the cell. At its one k-point, the perfect crystal's lowest empty level lies 0.94 eV above the conduction-band bottom, and the electron gains up to 0.12 eV by exchange with itself.", "A shallow level's depth isn't the hybrid's own, since the model takes its mass and permittivity from the study in r²SCAN. HSE06 often makes so wide a gap too narrow, by a few tenths of an eV or, in the widest, by over 2 eV, so levels may lie further from one edge or both than is given, and one just inside the true gap may be missed.", "The functionals r²SCAN, HSE06 and DD-RSH-CAM agree that this defect can turn positive (a donor level), and that it is stable at a charge of +1 and 0. A level counts here however deep it is, and needn't dope the crystal. Further charges may be stable in each. The one level that can be compared is (+1/0): r²SCAN, HSE06 and DD-RSH-CAM make it shallow by the same hydrogen-like model, and differ by under 1% of the gap. These results aren't independent: each hybrid starts from r²SCAN's structures and spins and tries no other charge, and r²SCAN takes HSE06's band edges.", "Across a series of dopants on In's site in this crystal, r²SCAN and HSE06 mostly agree on the trend of the levels that both give as values. Among 13 dopants, 40 pairs of those levels have the same charges and lie at least 5% of the gap apart in some functional, and both put 38 of these pairs in the same order. That leaves out any level that one of them doesn't settle, on which they may agree less. On whether a dopant can turn positive, negative, both or neither anywhere in the gap, they agree for 12 of the 14 whose stable charges both give. DD-RSH-CAM has too few of those levels to be compared."]}, "run_times": {"this_property": ["Our DFT code, r²SCAN single point (40 atoms, 3×3×3 k-mesh): 7 s on 4 vCPUs (AMD EPYC).", "Our DFT code, HSE06 single point with band energies (40 atoms, 3×3×3 k-mesh, bands at 4 k-points): 1.7 min on 32 vCPUs (AMD EPYC).", "Our DFT code, r²SCAN single point with band energies (40 atoms, 32 k-points, bands at 4 k-points): 18 s on 4 vCPUs (AMD EPYC).", "Our DFT code, r²SCAN DFPT Γ-point phonons, permittivity and Born charges with their ground state (40 atoms, 3×3×3 k-mesh, further k-points of its own for the field's response): 2.6 min on 16 vCPUs (AMD EPYC).", "pydefect, finite-size charge corrections, 22 runs: 2 to 4 s each on 4 vCPUs (Intel Xeon), summing to 47 s.", "Its runs, timed or not, include those on the perfect crystal, and the semilocal search for the defect's structures."]}}